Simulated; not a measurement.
{"formula": "HgCdTe2", "space_group": "I-42d", "property": "effective masses", "method": {"name": "r²SCAN+rVV10 without spin–orbit coupling or phonons, as the bare bands' conductivity masses, averaged over each edge's carriers at 300 K", "program": "The DFT code and BoltzTraP2 26.3.1", "known_error": "In our tests against HSE06 with spin–orbit coupling, r²SCAN's mean masses were 8% off for the electrons of 12 semiconductors and 13% off for the holes of nine, which were mostly too light."}, "notes": ["A carrier's mass is the harmonic mean over directions.", "The distance to the next band is the least at one k-point, among the states within 0.1 eV of the edge.", "A density-of-states mass gives the effective density of states at 300 K, and can lie under the conductivity mass where a band isn't parabolic.", "Spin–orbit coupling on its heavy atoms can change the masses markedly.", "Spin–orbit coupling splits a degenerate valence top, and can make the holes' density-of-states mass lighter.", "The remaining notes are on the crystal's structure and ground state.", "The ground state's two gaps alone don't show whether spin–orbit coupling has inverted the bands.", "With spin–orbit coupling a gap in r²SCAN+rVV10 is usually too narrow, unless the bands are inverted, so it needn't be nearer the real one than the gap without."], "caution": "The crystal's structure or ground state is in some doubt; see the notes after the results.", "values": {"electron_mass_mₑ": 0.041, "electron_masses_by_direction_mₑ": {"in the ab plane": 0.041, "along c": 0.041}, "electron_density_of_states_mass_mₑ": 0.035, "effective_density_of_conduction_states_at_300_K_per_cm3": 1.7e+17, "conduction_bottom_at": "Γ", "distance_to_the_next_conduction_band_eV": 1.93, "hole_mass_mₑ": 0.53, "hole_masses_by_direction_mₑ": {"in the ab plane": 0.53, "along c": 0.53}, "hole_density_of_states_mass_mₑ": 1.5, "effective_density_of_valence_states_at_300_K_per_cm3": 4.4e+19, "valence_top_at": "Γ", "distance_to_the_next_valence_band_eV": 0.0}, "structure": {"cell": {"a": 6.517, "c": 13.057}, "sites": [["Hg", "4a", 0, 0, 0], ["Cd", "4b", 0, 0, 0.5], ["Te", "8d", 0.251, 0.25, 0.125]], "relaxed_in": "r²SCAN+rVV10", "starting_structure": "a calculated one from the Open Quantum Materials Database"}, "ground_state": {"method": "r²SCAN+rVV10", "program": "dft", "energy_above_hull_meV_per_atom": 5, "magnetic_order": "none"}, "notes_on_the_results": {"notes": ["Three bands meet at the valence top.", "The remaining notes are on the crystal's structure and ground state.", "In r²SCAN+rVV10, a gap as narrow as this crystal's is often half the real one, or less."]}, "run_times": {"this_property": ["r²SCAN+rVV10 single point with band energies (8 atoms, 75 k-points, bands at 27 k-points): 15 s on 4 vCPUs (AMD EPYC).", "r²SCAN+rVV10 single point with band energies, 5 runs (8 atoms, 75 k-points): from 14 s (bands at 108 k-points) to 21 s (bands at 320 k-points) on 16 vCPUs (AMD EPYC), summing to 92 s.", "BoltzTraP2, band interpolation and Boltzmann transport (8 atoms, 4 bands, 604 irreducible k-points): 10 s on 4 vCPUs (AMD EPYC).", "Together these used 26 vCPU-minutes."]}}